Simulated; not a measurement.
{"formula": "C12H10CuN4O4", "space_group": "P2_1/c", "property": "magnetic ground state among collinear orders", "method": {"name": "r²SCAN+rVV10", "program": "dft", "known_error": "On insulators without a U in our tests, it told rightly whether a magnet has a net moment or is an antiferromagnet in 124 of 135, missed measured ordered moments by 0.4 μB on average, and gave an order to 9 of 22 that really have none. Its competing phases and elements may have used any of our builds. Put on one zero, their energies agreed within 0.13 meV per atom in nine of ten, but about one magnetic run in fifty ended in another state."}, "notes": ["The moments are spins alone, and a site's is that within a sphere whose radius is about 0.4 of its atom's shortest bond.", "A label such as O1 counts that element's sites, in the structure's order.", "This is the lowest state found from nine collinear starts.", "Without a U, the gap in r²SCAN+rVV10 of a compound with moments on an open d shell can be several times too narrow."], "caution": "Some of these results are doubtful; see the notes after them.", "structure": {"cell": {"a": 8.054, "b": 5.754, "c": 12.986, "beta": 96.42}, "sites": [["Cu", "2a", 0, 0, 0], ["C", "4e", 0.1803, 0.1209, 0.7037], ["C", "4e", 0.2391, 0.0749, 0.6091], ["C", "4e", 0.2393, 0.1832, 0.2587], ["C", "4e", 0.3561, 0.2181, 0.5693], ["C", "4e", 0.3553, 0.0374, 0.2203], ["C", "4e", 0.4144, 0.0887, 0.126], ["O", "4e", 0.051, 0.7386, 0.0867], ["O", "4e", 0.1695, 0.6321, 0.426], ["N", "4e", 0.1759, 0.6244, 0.0523], ["N", "4e", 0.2395, 0.6862, 0.9703], ["H", "4e", 0.091, 0.0059, 0.7335], ["H", "4e", 0.1929, 0.1449, 0.332], ["H", "4e", 0.4006, 0.1769, 0.4959], ["H", "4e", 0.3995, 0.6156, 0.7636], ["H", "4e", 0.5083, -0.0209, 0.0971]], "relaxed_in": "r²SCAN+rVV10", "starting_structure": "a measured one from the Crystallography Open Database"}, "values": {"magnetic_order": "ferromagnetic", "kind_of_order_is_decided_in_this_method": false, "net_moment_μB_per_formula_unit": 1.0, "magnetisation_T": 0.039, "site_moments_μB": {"Cu": 0.65, "O1": 0.05, "O2": 0.07}}, "ground_state": {"method": "r²SCAN+rVV10", "program": "dft", "energy_above_hull_meV_per_atom": 466}, "notes_on_the_results": {"notes": ["The lowest orders that were compared lie within 1 meV per magnetic atom of each other, so in this method the crystal would order only below about 10 K, if at all, unless other pairs of spins couple more strongly.", "Its volume ends 6% smaller than in the measured structure from which it began. The calculation leaves out thermal and zero-point expansion.", "The magnetic order is undecided, since the lowest states are too close to rank with confidence. One of them has opposed spins and no net moment, and the values are for another."]}}